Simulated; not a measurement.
{"formula": "AgMg2AlSe4", "space_group": "I-42m", "property": "point defect", "of": {"defect": "Ag on Mg's site"}, "method": {"name": "r²SCAN+rVV10 supercell at one k-point, searched from several starting structures in PBEsol, corrected for its size, and set against HSE06's band edges", "program": "VASP 6.6.1, with our DFT code for the band edges and the permittivity, and pydefect 0.10.1 for the correction", "known_error": "This sort of defect wasn't checked systematically, but donors' levels deeper than 0.1 eV were 0.4 eV from measured ones on average, and anion vacancies' 0.6 eV, and localised holes were up to 0.8 eV too deep; formation energies were 0.5 eV off for Schottky and Frenkel pairs, nearly all in halides, and a like calculation of neutral oxygen vacancies was 0.8 eV off."}, "notes": ["Charges from +3 to −3 were calculated, in a supercell of 48 atoms whose images lie 11.0 Å apart. There, at one mean-value k-point, away from Γ, VASP relaxed 20 defect structures with PBEsol, and then, with r²SCAN+rVV10, the best at each charge that the defect held. A relaxation stops, often at its first step in the second functional, once it is predicted to gain under 4 meV more in the first or 8 meV in the second, and that gain is counted. One that runs out of steps may have up to 50 meV left. The size correction (after Kumagai and Oba) uses a static permittivity of 7.2 to 7.4 by axis.", "Each charge's spin was chosen at a k-point that splits degenerate levels, and in PBEsol unless another came close there, so a higher one may be the true one. Only the nearest neighbours are listed, so longer bonds may be left out. HSE06 often makes so wide a gap too narrow, by a few tenths of an eV or, in the widest, by over 2 eV, so levels may lie further from one edge or both than is given, and one just inside the true gap may be missed. The edges' error also passes into the formation energies of charged states, and of those with a shallow or localised carrier.", "The remaining notes are on the crystal's structure and ground state.", "r²SCAN+rVV10 puts Cu's and Ag's filled d levels too high, so such a compound's gap is typically 0.6 to 1.1 eV too narrow, and can close."], "caution": "Some of these results are doubtful; see the notes after them.", "structure": {"cell": {"a": 5.972, "c": 11.287}, "sites": [["Ag", "2a", 0, 0, 0], ["Mg", "4d", 0, 0.5, 0.25], ["Al", "2b", 0, 0, 0.5], ["Se", "8i", 0.2305, 0.2305, 0.3775]], "relaxed_in": "r²SCAN+rVV10", "starting_structure": "a calculated one from the Alexandria database"}, "values": {"host_band_gap_eV": 2.91, "stable_charges": null, "transition_levels": [{"charges": "+1/0", "above_valence_band_eV": null, "below_conduction_band_eV": null}, {"charges": "0/-1", "above_valence_band_eV": 1.0, "below_conduction_band_eV": 1.91, "kind": "hole localised at the defect"}], "formation_energy_with_fermi_level_at_valence_band_top_eV": {"+1": null, "0": 0.72, "-1": 1.72}, "formation_energy_with_fermi_level_in_mid_gap_eV": 0.27, "growth_for_these_energies": {"favours_the_defect": "most", "chemical_potentials_from_elements_at_0_K_eV": {"Ag": -0.15, "Mg": -2.88}, "in_equilibrium_with": ["the phases into which the crystal would decompose, in its place", "solid MgSe from the Materials Project", "solid Ag₂Se from the Materials Project", "solid MgSe₂ from the Materials Project"]}, "opposite_growth": {"chemical_potentials_from_elements_at_0_K_eV": {"Ag": 0.0, "Mg": -2.36}, "in_equilibrium_with": ["the phases into which the crystal would decompose, in its place", "elemental Ag", "solid AgAlSe₂ from the Materials Project", "solid MgAl₂Se₄ (structure by analogy)"], "adds_to_formation_energy_eV": 0.36}, "unpaired_electrons": {"+1": null, "0": 1, "-1": 0}}, "ground_state": {"method": "r²SCAN+rVV10", "program": "our DFT code", "energy_above_hull_meV_per_atom": 10, "magnetic_order": "none"}, "notes_on_the_results": {"notes": ["Aligned by the mean electrostatic potential, HSE06's valence-band top lies 0.43 eV below r²SCAN+rVV10's, and its conduction-band bottom 0.12 eV above r²SCAN+rVV10's, whose gap is 2.35 eV with the supercell's settings. Unless it is said below, a deep level stays put while those edges move, so its depth changes by that edge's shift.", "The level (+1/0) isn't settled, since if the localised hole comes out too deep, it comes out too near the valence band. At the level (0/−1) the hole is localised on and around one Ag (one with 4 Se neighbours). Its energy is taken from the orbital that it empties, in the distorted cell with that orbital filled, since r²SCAN would spread it out, and moves with the valence-band top from r²SCAN to HSE06. In our tests holes that spread this far over their neighbours came out 0.2 to 0.3 eV too deep in a cell of the usual size.", "At a charge of −1, it has 4 Se at 2.64 Å, where Mg had 4 Se at 2.56 Å. At a charge of +1, it has 4 Se at 2.61 Å, where Mg had 4 Se at 2.56 Å. At a charge of 0 the defect has the localised hole. 24% of its orbital is on one Ag, with 33% in all on three Se and 8% on another Ag nearby. The first Ag's 4 bonds to Se, of 2.64 Å, shorten by between 0.02 and 0.05 Å.", "These energies put the crystal 10 meV per atom above its competing phases of other formulas, which is within the functional's error, so it is taken as level with them, which narrows the chemical potentials' range or fixes them.", "The following capture's numbers are only for information, and aren't settled, since the carrier is loosely trapped, and in GaN such a one's emission came out 0.8 eV too low. At a charge of 0 the defect can capture an electron from the conduction-band bottom, which frees 1.91 eV. The atoms then move, by 1.7 amu^½ Å in mass-weighted distance, and give 0.17 eV to phonons, so the emission peaks at 1.73 eV. Of that relaxation, 0.10 eV is the correction for the cell's size, mostly for the ions' polarisation beyond it. The motion and its forces are only those within the cell. They relax too little within the cell for the phonons' energy to be told from noise, but by a classical estimate the band is 0.22 eV wide at half its height at 300 K. As it came, that energy is 37 meV, for a Huang–Rhys factor of 4.8, which is only for information. The two states' parabolas cross 4.3 eV up, which is the classical barrier to capture without light. Any error in HSE06's gap passes into these energies.", "Where Ag has a partly filled d or f shell, its levels are less sure, since r²SCAN misplaces such a shell. The spin isn't settled, since with two unpaired electrons the charge of +1 lies only about 0.01 eV higher than with none.", "This method gives each carrier all of its band edge's move from r²SCAN to HSE06, or none of it, though a carrier may really take a part. Carriers that several atoms near the defect share are given none, which may leave the calculated state too low at a charge of +3, +2 and +1. Carriers in a wide orbital are given all of it, which raises the calculated state by 0.9 eV at a charge of +2, and may be too much. So the energy at a charge of +3, +2 or +1 turns on that, and isn't settled. That leaves the list of stable charges and the level (+1/0) unsettled.", "These numbers aren't settled, and are only for information. The charges that came out stable are +1, 0 and −1. With the Fermi level at the valence-band top, the formation energy came out at 1.86 eV at a charge of +3, 1.33 eV at +2 and 0.40 eV at +1. Counted from the valence-band top, the runs put the level (+1/0) at 0.32 eV.", "With the Fermi level less than 1.19 eV below the conduction-band bottom its energy is below zero, so it would form until it had pushed the Fermi level back."]}, "run_times": {"this_property": ["Our DFT code, r²SCAN single point, 2 runs (8 atoms): 6 s (75 k-points) and 15 s (200 k-points) on 4 vCPUs (Intel Xeon).", "Our DFT code, r²SCAN single point with band energies, 3 runs (8 atoms): from 6 s (75 k-points, bands at 10 k-points) to 13 s (75 k-points, bands at 50 k-points) on 4 vCPUs (Intel Xeon), summing to 28 s.", "Our DFT code, HSE06 single point with band energies (8 atoms, 75 k-points, bands at 1 k-point): 47 s on 16 vCPUs (AMD EPYC).", "Our DFT code, r²SCAN DFPT Γ-point phonons, permittivity and Born charges with their ground state (8 atoms, 75 k-points, further k-points of its own for the field's response): 67 s on 4 vCPUs (Intel Xeon 6975P-C).", "pydefect, finite-size charge corrections, 29 runs: 2 to 4 s each on 4 vCPUs, summing to 80 s.", "Its runs, timed or not, include those on the perfect crystal, and any on an element, but not those behind its hull of competing phases."]}}